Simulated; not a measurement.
{"formula": "(BBrCl2)(BCl3)", "space_group": "Pm", "property": "relaxed structure and formation energy", "method": {"name": "r²SCAN+rVV10", "program": "dft", "known_error": "On crystals of molecules or chains in our tests, it missed measured formation enthalpies by 0.07 eV per atom and volumes by 3% on average. Its competing phases and elements may have used any of our builds. Put on one zero, their energies agreed within 0.13 meV per atom in nine of ten, but about one magnetic run in fifty ended in another state."}, "notes": ["The hull is built from a list of measured and predicted phases of these elements, in the same method. Most of those were relaxed by a learned potential and then loosely by DFT, which in a few left the potential's cell as it was.", "The cohesive energy is relative to free atoms, and not to free molecules.", "A label such as B1 counts that element's sites, in the structure's order.", "Our list of phases has no other structure of this formula, so none was compared.", "In a crystal of molecules, the gap in r²SCAN+rVV10 was typically 35 to 45% narrower than by G₀W₀ in our tests."], "values": {"formation_energy_eV_per_atom": -1.067, "energy_above_hull_meV_per_atom": 2, "cohesive_energy_eV_per_atom": 3.65, "band_gap_eV": 4.5, "gap_is_direct": false, "least_direct_gap_eV": 4.85, "density_g_per_cm3": 2.24, "volume_Å3_per_atom": 25.82, "magnetic_order": "none", "dimensions_of_bonding": 0, "is_polar": true, "nearest_neighbours_Å": {"B–Cl": 1.74, "B–Br": 1.9}, "neighbours": {"B1": "2 Cl at 1.74 Å and 1 Br at 1.90 Å", "B2": "3 Cl at 1.74 Å", "Br": "1 B at 1.90 Å", "Cl1, Cl2, Cl3, Cl4 and Cl5": "1 B at 1.74 Å"}, "lowest_mixture_of_other_formulas": [{"formula": "BCl3", "space_group": "P6_3/m", "share_of_atoms": 0.833, "formation_energy_eV_per_atom": -1.172, "structure_is_from": "the Materials Project"}, {"formula": "BBr3", "space_group": "P6_3/m", "share_of_atoms": 0.167, "formation_energy_eV_per_atom": -0.555, "structure_is_from": "the Materials Project"}], "energy_above_that_mixture_meV_per_atom": 2}, "structure": {"cell": {"a": 6.066, "b": 6.432, "c": 6.082, "beta": 119.51}, "sites": [["B", "1a", 0, 0, 0], ["B", "1b", 0.3353, 0.5, 0.6761], ["Br", "1a", 0.319, 0, 0.302], ["Cl", "1a", -0.0111, 0, 0.7088], ["Cl", "1a", 0.7227, 0, 0.0177], ["Cl", "1b", 0.0415, 0.5, 0.4018], ["Cl", "1b", 0.3526, 0.5, 0.9704], ["Cl", "1b", 0.6127, 0.5, 0.6572]], "relaxed_in": "r²SCAN+rVV10", "before_relaxation": {"source": "a calculated one from the Open Quantum Materials Database", "space_group": "Pm", "cell": {"a": 6.433, "b": 8.15, "c": 6.435, "beta": 119.17}, "sites": [["B", "1a", 0, 0, 0], ["B", "1b", 0.3404, 0.5, 0.6738], ["Br", "1a", 0.2938, 0, 0.294], ["Cl", "1a", 0.0028, 0, 0.7305], ["Cl", "1a", 0.7301, 0, 0.002], ["Cl", "1b", 0.0722, 0.5, 0.4053], ["Cl", "1b", 0.3369, 0.5, 0.9431], ["Cl", "1b", 0.6101, 0.5, 0.671]]}}, "notes_on_the_results": {"notes": ["DFT reaches this structure both by itself and after a learned potential has taken the relaxation's first steps. No distortion of lower symmetry was looked for, except any that an order of spins or orbitals brings, so the crystal may be unstable against one.", "The strongest bonds, judged by their lengths, form separate BBrCl₂ and BCl₃ groups, and the shortest contact between those is Br–Cl at 3.57 Å. That joins two of one kind of part, and not parts of different kinds.", "The formation energy is relative to α-rhombohedral B, solid Br₂ and Cl₂ molecules.", "No moments survive from a start with parallel spins.", "The band gap is indirect, from a point near k = (0.28, 0.5, 0.28) to Γ. The least direct gap lies at a point near k = (0.16, 0.25, 0.28). Here k is in the reciprocal axes of the conventional cell."]}, "run_times": {"relaxation_and_ground_state": ["The learned potential PET-MAD, first guess at the structure, which DFT may not use (8 atoms): 12 s on 4 vCPUs (AMD EPYC).", "r²SCAN+rVV10 single point, 2 runs (8 atoms, spin-polarised): 18 s (48 k-points) and 19 s (32 k-points) on 4 vCPUs (Intel Xeon).", "r²SCAN+rVV10 relaxation, 2 runs (8 atoms): 12 s (180 k-points, 2 steps) and 17 s (48 k-points, 8 steps) on 16 vCPUs (Intel Xeon).", "r²SCAN+rVV10 relaxation, 3 runs (8 atoms): from 11 s (48 k-points, 2 steps) to 15 s (32 k-points, 5 steps) on 4 vCPUs (Intel Xeon), summing to 41 s.", "r²SCAN+rVV10 single point with band energies (8 atoms, 48 k-points, bands at 124 k-points): 10 s on 16 vCPUs (Intel Xeon).", "r²SCAN+rVV10 single point with band energies (8 atoms, 48 k-points, bands at 49 k-points): 16 s on 4 vCPUs (Intel Xeon).", "Together these used 17 vCPU-minutes."]}}